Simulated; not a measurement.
{"material": "amorphous Si₇₁P₁₈Y₁₁ oxide", "nominal_atomic_percent": {"O": 67.05, "P": 5.93, "Si": 23.39, "Y": 3.62}, "how_its_cells_were_made": "The learned potential PET-MAD-S 1.6 cooled 6 melts of about 101 atoms (starting temperature 4100 to 4400 K) at 90 to 98 K/ps, with its pressure corrected to DFT's, to 45% of their starting temperature, and then to 300 K in a few ps. VASP, in r²SCAN+rVV10 without spin, then relaxed each glass's atoms and volume at 0 K. Springs kept the hot anions from pairing. So fast a quench leaves more disorder than a real glass has, and the composition may really crystallise or unmix.", "cell": "Number 1 of 6. One cell's values scatter about the glass's.", "atoms_in_the_cell": {"O": 67, "P": 6, "Si": 23, "Y": 4}, "structure": {"method": "A learned potential's quench, last relaxed in r²SCAN+rVV10 by our DFT code.", "cubic_cell_side_angstrom": 11.371, "positions_angstrom": {"O": [[8.75, 8.72, 10.53], [10.06, 2.83, 3.82], [2.81, 1.58, 4.71], [5.25, 1.63, 5.79], [1.57, 9.63, 4.5], [1.84, 5.8, 6.77], [0.68, 3.48, 6.31], [5.68, 7.83, 6.84], [1.59, 5.95, 9.38], [0.16, 7.87, 8.35], [6.54, 10.19, 11.14], [5.05, 0.96, 3.28], [0.15, 5.97, 2.42], [7.84, 6.33, 11.08], [6.9, 4.11, 4.84], [8.94, 11.22, 0.07], [0.12, 10.16, 9.55], [10.35, 6.52, 10.23], [6.74, 3.91, 2.26], [7.31, 0.03, 4.59], [1.78, 9.81, 7.47], [7.98, 10.69, 9.02], [2.25, 10.3, 11.09], [4.62, 3.43, 3.89], [6.93, 2.32, 0.18], [3.99, 6.46, 8.17], [1.65, 4.91, 4.3], [8.06, 3.6, 7.05], [10.34, 2.53, 7.82], [3.75, 0.61, 7.52], [0.97, 8.03, 10.88], [10.53, 10.04, 7.21], [9.18, 3.13, 1.35], [5.39, 2.1, 9.44], [3.05, 4.01, 8.28], [11.2, 1.15, 5.86], [0.5, 2.89, 1.72], [9.64, 7.46, 1.23], [4.31, 10.65, 5.56], [0.09, 8.52, 2.84], [5.47, 5.88, 3.35], [8.19, 9.71, 6.61], [10.23, 0.83, 2.22], [2.06, 0.73, 1.63], [2.29, 2.43, 11.0], [5.26, 5.72, 11.26], [1.31, 1.55, 7.77], [6.91, 4.3, 9.75], [8.27, 6.0, 6.01], [7.59, 1.46, 2.58], [4.41, 10.89, 0.96], [10.86, 5.65, 5.61], [8.1, 2.12, 9.25], [2.18, 7.37, 3.43], [9.46, 6.95, 3.76], [5.94, 5.28, 7.05], [11.18, 10.08, 0.77], [9.88, 7.98, 6.09], [2.41, 9.46, 2.16], [8.47, 0.95, 6.95], [5.25, 8.55, 1.17], [6.51, 10.45, 2.23], [6.09, 11.18, 7.33], [2.69, 5.39, 1.83], [9.9, 10.15, 4.79], [11.37, 1.14, 11.3], [6.3, 6.75, 9.03]], "P": [[1.55, 8.78, 3.3], [0.21, 2.15, 6.94], [5.47, 6.68, 7.7], [9.64, 9.48, 6.09], [5.67, 9.97, 1.04], [4.86, 0.29, 6.52]], "Si": [[1.67, 5.78, 2.94], [7.66, 10.98, 7.48], [6.55, 0.39, 3.26], [7.6, 2.75, 1.57], [0.44, 7.02, 9.7], [0.78, 9.64, 10.91], [5.9, 4.38, 3.58], [4.31, 1.93, 4.39], [8.09, 10.18, 10.54], [7.26, 4.76, 6.25], [6.73, 2.7, 9.99], [1.28, 1.88, 0.68], [9.59, 6.56, 5.33], [10.39, 2.57, 2.3], [2.78, 10.75, 1.17], [9.15, 7.23, 11.08], [0.42, 9.45, 8.11], [10.39, 0.13, 0.73], [2.63, 5.51, 8.17], [6.52, 5.75, 10.33], [0.94, 4.97, 5.74], [8.71, 2.35, 7.81], [10.49, 7.2, 2.54]], "Y": [[9.3, 0.92, 4.5], [4.48, 6.52, 1.63], [2.09, 11.29, 5.94], [3.27, 2.14, 9.11]]}}, "density": {"method": "The volume that VASP's r²SCAN+rVV10 gave after the learned potential's quench.", "known_error": "It was 4% from the measured density (root mean square) in 45 oxide glasses and dense films.", "g_per_cm3": 2.55}, "thermal_conductivity": {"method": "Calculated by the harmonic theory of Allen and Feldman, in r²SCAN+rVV10 without spin, by our plane-wave PAW DFT code. That relaxed the cell's atoms again at its volume, to 0.003 eV/Å, and found its force constants by perturbation theory, at 500 eV and Γ. They were interpolated to 4×4×4 wavevectors, with the long-ranged forces of the Born charges. A mode's diffusivity sums its couplings to the others by the heat flux, and we gave that sum's delta function a Gaussian's standard deviation of 1.5 meV, which is four spacings of the lower half of the modes. The modes have Bose–Einstein statistics, and the structure is frozen at every temperature. Anharmonicity, the long free paths of sound waves, any electrons' heat and a film's interfaces are left out.", "known_error": "It usually reads low, and it failed its check on films. For about 55 bulk oxide glasses at room temperature, it gave a median 0.8 of the measured value, and 0.65 to 1.1 for eight in ten. About a quarter of those were measured as diffusivities, which we multiplied by our own heat capacities. For 19 oxide and nitride films the median was 0.8 too, but that range was 0.5 to 1.6, and it predicted the changes between one laboratory's films no better than assuming none. In–Zn and In–Ga–Zn oxides read 0.45 to 0.75, and no oxide of Hf or Zr could be checked. Other temperatures are nearly unchecked, and the cold values can be much lower still, as Si₃N₄'s was at 100 K.", "at_300_k_w_per_m_k": 0.681, "along_x_y_and_z_at_300_k_w_per_m_k": [0.754, 0.54, 0.748], "by_temperature_w_per_m_k": {"100 K": 0.365, "150 K": 0.486, "200 K": 0.571, "250 K": 0.633, "300 K": 0.681, "400 K": 0.749, "500 K": 0.793, "600 K": 0.823}}, "dielectric_response": {"method": "Perturbation theory in r²SCAN+rVV10 by our DFT code, on a shifted 2×2×2 mesh, with the ions' part from the harmonic modes at Γ. One soft mode can dominate that part in a cell.", "known_error": "These weren't themselves checked against measurements. In 356 oxide cells both constants were a median 2% above those of a method in VASP, whose static constant erred by about 25% against measured oxides. That one was 1.6 to 1.8 times too high for five of nine films with much La or Zr, and only 0.4 to 0.6 of the four highest measured constants, those of Nb₂O₅, SrTa₂O₆, LaLuO₃ and a bismuth borate.", "electronic_dielectric_constant": 2.3, "static_dielectric_constant": 4.73, "mean_born_charges_e": {"O": -1.65, "P": 3.57, "Si": 3.26, "Y": 3.49}}, "run_times": ["r²SCAN+rVV10 relaxation, perturbation theory with a field and Allen–Feldman sums in our DFT code (100 atoms): 470 s on 16 vCPUs (AMD EPYC)."]}